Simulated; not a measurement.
{"formula": "LaSc4Se6", "space_group": "Cmcm", "property": "relaxed structure and formation energy", "method": {"name": "r²SCAN", "program": "dft", "known_error": "On compounds other than oxides and halides in our tests, it missed measured formation enthalpies by 0.06 eV per atom and volumes by 1.6% on average. Its competing phases and elements may have used any of our builds. Put on one zero, their energies agreed within 0.13 meV per atom in nine of ten, but about one magnetic run in fifty ended in another state."}, "notes": ["A learned potential took the relaxation's first steps, and DFT finished it. No distortion of lower symmetry was looked for, except any that an order of spins or orbitals brings, so the crystal may be unstable against one.", "The hull is built from a list of measured and predicted phases of these elements, in the same method. Most of those were relaxed by a learned potential and then loosely by DFT, which in a few left the potential's cell as it was.", "In our tests the cohesive energies of 22 transition metals missed by 0.4 eV per atom on average, and a compound carries its elements' errors in proportion.", "The states at the Fermi level are averaged over about 0.1 eV.", "A label such as Sc1 counts that element's sites, in the structure's order.", "Our list of phases has no other structure of this formula, so none was compared."], "structure": {"cell": {"a": 3.929, "b": 12.754, "c": 19.952}, "sites": [["La", "4c", 0, 0.1551, 0.25], ["Sc", "8f", 0, 0.0943, 0.623], ["Sc", "8f", 0, 0.3571, 0.5381], ["Se", "4a", 0, 0, 0], ["Se", "4c", 0, 0.83, 0.25], ["Se", "8f", 0, 0.2677, 0.0877], ["Se", "8f", 0, 0.4573, 0.6585]], "relaxed_in": "r²SCAN", "before_relaxation": {"source": "a calculated one from the Alexandria database", "space_group": "Cmcm", "cell": {"a": 3.938, "b": 12.772, "c": 19.98}, "sites": [["La", "4c", 0, 0.1551, 0.25], ["Sc", "8f", 0, 0.0942, 0.6227], ["Sc", "8f", 0, 0.357, 0.5374], ["Se", "4a", 0, 0, 0], ["Se", "4c", 0, 0.8297, 0.25], ["Se", "8f", 0, 0.2666, 0.0888], ["Se", "8f", 0, 0.4572, 0.6588]]}}, "values": {"formation_energy_eV_per_atom": -1.994, "energy_above_hull_meV_per_atom": 18, "cohesive_energy_eV_per_atom": 5.19, "band_gap_eV": 0.0, "states_at_fermi_level_per_eV_per_atom": 0.41, "unenhanced_sommerfeld_coefficient_mJ_per_K2_per_mol_of_atoms": 0.96, "density_g_per_cm3": 5.27, "volume_Å3_per_atom": 22.72, "magnetic_order": "none", "dimensions_of_bonding": 3, "is_polar": false, "nearest_neighbours_Å": {"Sc–Se": 2.71, "La–Se": 2.97}, "neighbours": {"La": "8 Se (2 at 2.97, 4 at 3.04 and 2 at 3.54 Å) [1 more Se at 4.15 Å]", "Sc1": "6 Se (1 at 2.71, 2 at 2.72 and 3 at 2.73 Å) [ScSe₆ octahedron]", "Sc2": "6 Se at 2.71 to 2.79 Å and 7 Sc at 3.69 to 3.93 Å [ScSe₆ octahedron, angles 86 to 95°]", "Se1": "6 Sc (2 at 2.73 and 4 at 2.79 Å)", "Se2": "2 Sc at 2.71 Å and 2 La at 2.97 Å", "Se3": "5 Sc (2 at 2.71, 2 at 2.73 and 1 at 2.76 Å) and 1 La at 3.54 Å", "Se4": "3 Sc at 2.72 Å and 2 La at 3.04 Å"}, "shortest_distances_of_other_pairs_Å": {"La–La": 3.93}, "lowest_mixture_of_other_formulas": [{"formula": "Sc5Se6", "space_group": "C2/m", "share_of_atoms": 0.8, "formation_energy_eV_per_atom": -1.941, "structure_is_from": "Alexandria"}, {"formula": "LaSe", "space_group": "Fm-3m", "share_of_atoms": 0.109, "formation_energy_eV_per_atom": -2.256, "structure_is_from": "the Materials Project"}, {"formula": "La2Se3", "space_group": "Pnma", "share_of_atoms": 0.091, "formation_energy_eV_per_atom": -2.348, "structure_is_by_analogy": true}], "energy_above_that_mixture_meV_per_atom": 18}, "notes_on_the_results": {"notes": ["Through its 8 Se, La shares faces with 2 La, edges with 10 Sc, and corners with 6 Sc. Through its 6 Se, Sc1 shares edges with 3 La and 7 Sc, and corners with 2 La and 4 Sc (Sc–Se–Sc 138 to 180°). Through its 6 Se, Sc2 shares edges with 2 La and 10 Sc, and corners with 1 La and 4 Sc (Sc–Se–Sc 173 to 180°).", "The formation energy is relative to double hcp La, hcp Sc (ferromagnetic in r²SCAN, unlike the real metal; the moments lower that metal by about 40 meV per Sc atom) and trigonal Se.", "The relaxed crystal is itself among the listed phases, one from Alexandria.", "No lower state came from starting with parallel or opposed spins."]}, "run_times": {"relaxation_and_ground_state": ["The learned potential PET-MAD, first guess at the structure, which DFT may not use (22 atoms): 13 s on 4 vCPUs (AMD EPYC).", "r²SCAN single point (22 atoms, 24 k-points, spin-polarised): 29 s on 4 vCPUs (AMD EPYC).", "r²SCAN single point, 12 runs: from 10 s (22 atoms, 96 k-points, light settings) to 34 s (44 atoms, 48 k-points, spin-polarised, light settings) on 16 vCPUs (AMD EPYC), summing to 4.3 min.", "r²SCAN relaxation (22 atoms, 80 k-points, 6 steps): 35 s on 16 vCPUs (AMD EPYC).", "r²SCAN single point with band energies (22 atoms, 90 k-points, bands at 112 k-points): 34 s on 16 vCPUs (AMD EPYC).", "Together these used 89 vCPU-minutes."]}}